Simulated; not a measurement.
{"formula": "Mg3HfTi2N6", "space_group": "C2/m", "property": "elastic stiffness", "method": {"name": "r²SCAN, from the stresses under strains of about 1% with the atoms relaxed, at 0 K", "program": "dft", "known_error": "In our tests of r²SCAN on semiconductors and insulators without moments, the bulk modulus was typically 6% from the measured one (167 crystals), and the shear modulus 4%, mostly too high (57)."}, "notes": ["The constants are the independent ones, in Voigt's notation, with x along a and y in the plane of a and b.", "The first three moduli are a polycrystal's, as Hill's means of Reuss's and Voigt's bounds, and they give the sound speeds and the Debye temperature. The hydrostatic bulk modulus is a single crystal's, in the limit of zero pressure. The minimum conductivity is Cahill's estimate of what vibrations alone would carry in the same solid fully disordered, at high temperature, and isn't the crystal's.", "An elastically stable crystal can still have unstable vibrations.", "The values leave out spin–orbit coupling."], "structure": {"cell": {"a": 5.317, "b": 9.214, "c": 5.332, "beta": 109.37}, "sites": [["Mg", "2a", 0, 0, 0], ["Mg", "4g", 0, 0.3308, 0], ["Hf", "2d", 0, 0.5, 0.5], ["Ti", "4h", 0, 0.1667, 0.5], ["N", "4i", 0.2351, 0, 0.7334], ["N", "8j", 0.2484, 0.3287, 0.7314]], "relaxed_in": "r²SCAN", "starting_structure": "a calculated one from the Alexandria database"}, "values": {"bulk_modulus_GPa": 209, "shear_modulus_GPa": 158, "young_modulus_GPa": 379, "poisson_ratio": 0.2, "elastically_stable": true, "elastic_constants_GPa": {"C11": 486, "C12": 105, "C13": 71.4, "C22": 482, "C23": 71.5, "C33": 422, "C44": 122, "C55": 125, "C66": 189, "C15": 22.3, "C25": -25.4, "C35": -1.0, "C46": -24.1}, "density_g_per_cm3": 5.81, "hydrostatic_bulk_modulus_GPa": 208, "bulk_modulus_bounds_GPa": [208, 209], "shear_modulus_bounds_GPa": [153, 163], "universal_anisotropy_index": 0.35, "bulk_over_shear_modulus": 1.32, "young_moduli_along_x_y_z_GPa": [449, 445, 405], "linear_compressibilities_along_x_y_z_per_TPa": [1.46, 1.48, 1.87], "longitudinal_sound_speed_km_per_s": 8.49, "transverse_sound_speed_km_per_s": 5.22, "mean_sound_speed_km_per_s": 5.76, "debye_temperature_K": 789, "minimum_lattice_thermal_conductivity_W_per_m_K": 2.2}, "ground_state": {"method": "r²SCAN", "program": "dft", "energy_above_hull_meV_per_atom": 21, "magnetic_order": "none"}, "notes_on_the_results": {"notes": ["The remaining notes are on the crystal's structure and ground state.", "At its size, the gap in r²SCAN is typically 20 to 40% too narrow, by our tests, and can be under half the real one."]}, "run_times": {"this_property": ["r²SCAN relaxation in a fixed cell for the elastic constants, 9 runs (12 atoms, 8×8×8 k-mesh): from 11 s (1 step) to 57 s (6 steps) on 16 vCPUs (AMD EPYC), summing to 5.2 min."]}}